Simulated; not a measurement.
{"formula": "ZnGeN2", "space_group": "Pna2_1", "property": "doping limits", "method": {"name": "r²SCAN supercells of the charged native defects, at one k-point, corrected for their size, and set against HSE06's band edges", "program": "VASP 6.6.1, with our DFT code for the band edges and the permittivity, and pydefect 0.10.1 for the correction", "known_error": "Where two crystals' limits differed by 0.75 eV or more, the one with the lower value had reached the higher measured carrier density in 26 of 26 p-type pairs, mostly against three oxides, and 36 of 47 n-type ones, and in wide gaps the limits can be too hopeful by 0.7 eV or more."}, "notes": ["A limit is the Fermi level at which the first of these native defects costs nothing, and says nothing of whether a dopant dissolves or is shallow.", "The remaining notes are on the crystal's structure and ground state.", "The gap in r²SCAN is typically 20 to 30% too narrow, by our tests."], "structure": {"cell": {"a": 5.447, "b": 6.425, "c": 5.187}, "sites": [["Zn", "4a", 0.0837, 0.1245, 0], ["Ge", "4a", 0.0766, 0.6254, 0.0009], ["N", "4a", 0.0661, 0.61, 0.3596], ["N", "4a", 0.0979, 0.1403, 0.393]], "relaxed_in": "r²SCAN", "starting_structure": "a measured one from the Crystallography Open Database"}, "values": {"host_band_gap_eV": 3.25, "p_type_limit_above_valence_band_eV": 1.22, "n_type_limit_below_conduction_band_eV": -0.03, "growth_for_these_limits": "the one that needs the least gas"}, "ground_state": {"method": "r²SCAN", "program": "our DFT code", "energy_above_hull_meV_per_atom": 0, "magnetic_order": "none"}, "notes_on_the_results": {"notes": ["The limits are from vacancies of Zn, Ge and N; interstitial Zn, Ge and N; the antisites N on Zn, N on Ge, Zn on N, Ge on N, Ge on Zn and Zn on Ge. Net charges are in brackets, with any spin. With its electrons paired, each is taken at its usual charges, or, if it has none, at growing charges of both signs, up to one that is too great for it, and beyond 4 only as far as its ions' full charges lead. Unpaired electrons are tried where one of those states has a level for them. A listed state needn't be the defect's stable one anywhere in the gap, and at a high charge may include carriers that the host traps beside it. The supercell has 64 atoms, and its images lie 9.9 Å apart. There, at one k-point, VASP relaxed 139 defect structures with PBEsol, and then, with r²SCAN, each defect's best at each charge that it held. A relaxation stops, often at its first step in the second functional, once it is predicted to gain under 4 meV more in the first or 8 meV in the second, and that gain is counted. One that runs out of steps may have up to 50 meV left. The size correction (after Kumagai and Oba) uses a static permittivity of 9.6 to 10.5 by axis.", "Aligned by the mean electrostatic potential, HSE06's valence-band top lies 0.63 eV below r²SCAN's, and its conduction-band bottom 0.28 eV above r²SCAN's, whose gap is 2.34 eV with the supercell's settings. The chemical potentials are bounded by the crystal's competing phases, calculated in our DFT code with r²SCAN at 0 K, and by N₂ at 1000 K and 1 bar, with free energies from CODATA and the NIST-JANAF tables. Any lower form of its own formula is ignored.", "p-type limit: 1.22 eV, counted from the valence-band top into the gap. With the Fermi level there, Ge on Zn (2+) costs nothing. This is with chemical potentials, counted from the elements at 0 K, of 0.00 eV for Zn, 0.00 eV for Ge and −0.67 eV for N, in equilibrium with elemental Ge and elemental Zn. By these energies the crystal can't form from N₂ at 1000 K and 1 bar (−1.03 eV for N), so the growth that needs the least of that gas is taken, whether or not it is the best. For p-type doping it is usually the worst.", "In that growth, with the Fermi level at the valence-band top, the formation energies, in the order in which the donors would pin it, are −2.45 eV for Ge on Zn (2+), −0.55 eV for the N vacancy (3+), −0.34 eV for the N vacancy (2+, spin 1/2), −0.15 eV for the N vacancy (+), −0.21 eV for Zn on N (3+), 0.85 eV for Ge on N (5+), 0.52 eV for interstitial Zn (2+), 1.85 eV for Zn on N (5+), 1.62 eV for Ge on N (4+, spin 1/2), 1.70 eV for interstitial Ge (4+), 1.09 eV for Zn on N (2+, spin 1/2), 1.84 eV for Ge on N (3+, spin 1), 0.65 eV for Ge on Zn (+, spin 1/2), 2.63 eV for interstitial Ge (3+, spin 1/2), 3.09 eV for interstitial N (3+), 2.21 eV for Ge on N (2+, spin 1/2), 2.59 eV for interstitial N (2+, spin 1/2), 5.04 eV for N on Zn (3+), 3.43 eV for interstitial Ge (2+), 2.80 eV for Zn on N (+), 5.64 eV for N on Zn (2+, spin 1/2), 3.09 eV for Ge on N (+, spin 1), 3.53 eV for interstitial N (+), 4.15 eV for interstitial Zn (+, spin 1/2), 5.81 eV for interstitial Ge (+, spin 1/2), 6.01 eV for N on Zn (+) and 6.13 eV for N on Ge (+). Ge on Zn (2+) has 4 N at 1.91 Å, where Zn had 4 N at 2.04 Å.", "n-type limit: −0.03 eV, counted from the conduction-band bottom into the gap, and so inside the band. Only with the Fermi level there would Zn on Ge (2−) cost nothing. In a gap this wide, the error in that edge leaves it open whether n-type doping is hindered. This is in the same growth.", "In that growth, with the Fermi level at the conduction-band bottom, the formation energies, in the order in which the acceptors would pin it, are 0.06 eV for Zn on Ge (2−), 1.47 eV for the Zn vacancy (2−), 5.36 eV for the Ge vacancy (4−), 4.32 eV for the N vacancy (3−), 3.05 eV for the N vacancy (2−, spin 1/2), 1.59 eV for Zn on Ge (−, spin 1/2), 5.27 eV for the Ge vacancy (3−, spin 1/2), 2.05 eV for the N vacancy (−), 6.88 eV for interstitial N (3−), 7.05 eV for N on Zn (3−), 7.39 eV for Zn on N (3−), 15.02 eV for N on Ge (6−, spin 1/2), 12.56 eV for N on Ge (5−), 17.96 eV for N on Ge (7−), 10.41 eV for N on Ge (4−, spin 1/2), 8.21 eV for N on Ge (3−), 6.14 eV for Zn on N (2−, spin 1/2), 6.22 eV for N on Zn (2−, spin 1/2), 6.45 eV for interstitial N (2−, spin 1/2), 6.95 eV for N on Ge (2−, spin 1/2), 3.68 eV for Ge on N (−), 3.86 eV for the Zn vacancy (−, spin 1/2), 4.65 eV for interstitial N (−), 5.46 eV for Zn on N (−), 6.33 eV for N on Zn (−) and 7.43 eV for N on Ge (−). Zn on Ge (2−) has 4 N at 1.99 Å, where Ge had 4 N at 1.86 Å.", "HSE06 often falls short in a gap this wide. DD-RSH-CAM, a hybrid whose exact exchange follows the crystal's screening in r²SCAN, puts the band edges 3.8 eV apart, by our DFT code and without spin–orbit coupling. With its edges in place of HSE06's, the same defects would give a p-type limit of 1.67 eV and an n-type limit of 0.03 eV. In our tests on four oxides and nitrides, published n-type limits lay within about 0.2 eV of DD-RSH-CAM's, and three p-type ones between the two hybrids'.", "N on Zn (4+), N on Ge (3+), N on Ge (2+), Zn on N (4+), Ge on N (7+) and Ge on N (6+) are left out, since each doesn't hold that charge here, and takes electrons from the valence band or from distant atoms. N on Zn (5−), N on Zn (4−), Ge on N (3−) and Ge on N (2−) are left out, since each doesn't hold that charge here, and gives electrons to the conduction band or to distant atoms. A hole or an electron in a wide orbital that is made of a band's own states is taken to move with that band's edge from r²SCAN to HSE06. The formation energies above include that change, which is 0.28 eV for interstitial Zn (+, spin 1/2) and 0.63 eV for the Zn vacancy (−, spin 1/2)."]}, "run_times": {"this_property": ["Our DFT code, r²SCAN single point (16 atoms, 54 k-points): 8 s on 4 vCPUs (AMD EPYC).", "Our DFT code, HSE06 single point (16 atoms, 54 k-points): 57 s on 16 vCPUs (Intel Xeon).", "Our DFT code, r²SCAN single point with band energies (16 atoms, 108 k-points, bands at 4 k-points): 30 s on 4 vCPUs (Intel Xeon).", "Our DFT code, r²SCAN DFPT Γ-point phonons, permittivity and Born charges with their ground state (16 atoms, 96 k-points, 800-point k-mesh for the field's response in a reduced basis): 14 min on 16 vCPUs (AMD EPYC).", "pydefect, finite-size charge corrections, 195 runs: 2 to 3 s each on 4 vCPUs, summing to 7.3 min.", "Our DFT code, r²SCAN DFPT permittivity and Born charges with their ground state (16 atoms, 96 k-points, 800-point k-mesh for the field's response in a reduced basis): 3.5 min on 16 vCPUs (Intel Xeon).", "Our DFT code, RPA@r²SCAN dielectric matrix at one q-point with its ground state (16 atoms, 2 k-points, 757 empty bands, 150 eV screening cutoff): 14 s on 16 vCPUs (AMD EPYC).", "Our DFT code, DD-RSH-CAM single point (16 atoms, 54 k-points): 27 s on 16 vCPUs (AMD EPYC).", "Its runs, timed or not, include those on the perfect crystal, and any on an element, but not those behind its hull of competing phases."]}}